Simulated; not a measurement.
{"material": "amorphous Sc₀.₉B₀.₁O₁.₅ on GaSb", "family": "amorphous insulators on silicon, germanium and other cubic channels", "design": {"channel": "GaSb", "host": "Sc", "guest": "B", "share": 0.1, "nitrogen": 0}, "what": "one periodic stack of amorphous Sc₀.₉B₀.₁O₁.₅ and GaSb(001), with two interfaces", "formula": "Ga48Sc59B7O111Sb40", "method": "A stack is periodic, with two abrupt interfaces on GaSb(001), and has no native oxide, interlayer, hydrogen or fixed charge. Both of the channel's faces end in Ga. The insulator has just enough extra anions to take the electrons of the faces' cut bonds. The insulator was melted and quenched between the faces by the learned potential PET-MAD, with every mass set to 25 u, under restraints that keep the channel whole, its back bonds free of anions, the anions apart and the film unpolarised. Then r²SCAN relaxed it for up to about eight steps at one k-point, with the channel's inner planes held, and lined up the two sides by the potentials at their atoms. The insulator's edges are medians over 6 cells of the glass alone, which PET-MAD quenched and r²SCAN relaxed. They are from PBE0 with 1/ε∞ of exact exchange, in one snapshot of PET-MAD's zero-point and 300 K vibrations. The channel's edges are HSE06's at r²SCAN's lattice, with the valence edge raised as spin–orbit coupling raises r²SCAN's. The code is our DFT code, but for the channel's lattice and spin–orbit shift and the glass's ε∞, which are VASP's.", "check_against_measurements": {"summary": "This method failed its check, against internal photoemission from one group on 12 channels and photoemission from seven groups on silicon. Between channels, a change in the insulator's conduction edge over the channel's valence edge was 0.68 eV off (root mean square), where 0.5 was allowed and predicting no change gives 0.70. A change of insulator was 0.69 eV off for electrons, against 0.64, and 0.87 for holes, against 0.92. Without silica, both were about twice as far off as predicting no change. Against internal photoemission, the conduction edges of insulators other than silica lay 0.5 eV too low on silicon, on average, and 0.5 eV too high on germanium. Barriers for holes were 0.7 eV too high on average, and Al₂O₃'s and HfO₂'s on silicon 0.9 to 2.3 eV too high. Nine of the alloy channels weren't compared, SiGe among them. The channel's gap, which the barrier for electrons subtracts, is unchecked, as are the density, the permittivity and the bonds.", "properties": {}}, "caveats": ["The potential feels no long-range field, and it sets where the ions near the interface end up, and so the interface's dipole. Melting eight pairs again in r²SCAN moved their mean barriers by up to 0.7 eV, and the standard errors leave that out.", "A stack has a gap if r²SCAN gives it over 0.3 eV at its one k-point. The others are averaged in, and the mean is unsound if they are the majority.", "By our own rule, a cell is partly crystallised if its cations' strongest Bragg peak is over half a perfect crystal's. Glassy ones have 0.15 to 0.4 of it, and some lie between.", "The hybrid's gaps of these glasses can miss those of real films by about 2 eV either way. Silica's is 9.9 eV against a measured 8.9 (Afanas'ev and Stesmans, 2000)."], "this_stack": {"electron_barrier_ev": 2.514, "hole_barrier_ev": 3.019, "r2scan_gap_at_one_k_point_ev": 1.1}, "mean_of_all_stacks": {"electron_barrier_ev": 2.213, "hole_barrier_ev": 3.32, "percent_with_a_gap": 100.0}, "partly_crystallised": false, "strongest_bragg_peak_of_the_cations": 0.314, "mean_atom_of_the_channel_faces": {"bonds_to_insulator_anions": 1.875, "bonds_to_insulator_cations": 0.125, "bonds_along_the_face": 0.0, "share_with_under_four_bonds": 0.125}, "largest_force_left_ev_angstrom": 0.361, "quench_ps": 14.1, "structure_from_learned_potential": {"lattice_angstrom": [[12.272, 0.0, 0.0], [0.0, 12.272, 0.0], [0.0, 0.0, 33.879]], "sites_fractional": [["Ga", 0.9862, 0.9577, 0.4556], ["Ga", 0.2842, 0.2685, 0.4599], ["Ga", 0.9819, 0.4465, 0.4541], ["Ga", 0.2656, 0.7738, 0.4553], ["Ga", 0.4882, 0.9646, 0.4592], ["Ga", 0.7629, 0.2596, 0.4518], ["Ga", 0.486, 0.4685, 0.4531], ["Ga", 0.7783, 0.7517, 0.4548], ["Sb", 0.1345, 0.3602, 0.4099], ["Sb", 0.3842, 0.1202, 0.4133], ["Sb", 0.1228, 0.8649, 0.4056], ["Sb", 0.3737, 0.6212, 0.413], ["Sb", 0.6261, 0.3697, 0.4062], ["Sb", 0.876, 0.1104, 0.4117], ["Sb", 0.6283, 0.8628, 0.4116], ["Sb", 0.8818, 0.6093, 0.4084], ["Ga", 0.9984, 0.2423, 0.3647], ["Ga", 0.2511, 0.0026, 0.3646], ["Ga", 0.9958, 0.7417, 0.3618], ["Ga", 0.2465, 0.4998, 0.3646], ["Ga", 0.4972, 0.2441, 0.363], ["Ga", 0.7466, 0.9961, 0.3644], ["Ga", 0.4981, 0.7457, 0.3645], ["Ga", 0.7487, 0.5008, 0.3621], ["Sb", 0.125, 0.125, 0.317], ["Sb", 0.375, 0.375, 0.317], ["Sb", 0.125, 0.625, 0.317], ["Sb", 0.375, 0.875, 0.317], ["Sb", 0.625, 0.125, 0.317], ["Sb", 0.875, 0.375, 0.317], ["Sb", 0.625, 0.625, 0.317], ["Sb", 0.875, 0.875, 0.317], ["Ga", 0.0, 0.0, 0.2717], ["Ga", 0.25, 0.25, 0.2717], ["Ga", 0.0, 0.5, 0.2717], ["Ga", 0.25, 0.75, 0.2717], ["Ga", 0.5, 0.0, 0.2717], ["Ga", 0.75, 0.25, 0.2717], ["Ga", 0.5, 0.5, 0.2717], ["Ga", 0.75, 0.75, 0.2717], ["Sb", 0.125, 0.375, 0.2264], ["Sb", 0.375, 0.125, 0.2264], ["Sb", 0.125, 0.875, 0.2264], ["Sb", 0.375, 0.625, 0.2264], ["Sb", 0.625, 0.375, 0.2264], ["Sb", 0.875, 0.125, 0.2264], ["Sb", 0.625, 0.875, 0.2264], ["Sb", 0.875, 0.625, 0.2264], ["Ga", 0.0, 0.25, 0.1811], ["Ga", 0.25, 0.0, 0.1811], ["Ga", 0.0, 0.75, 0.1811], ["Ga", 0.25, 0.5, 0.1811], ["Ga", 0.5, 0.25, 0.1811], ["Ga", 0.75, 0.0, 0.1811], ["Ga", 0.5, 0.75, 0.1811], ["Ga", 0.75, 0.5, 0.1811], ["Sb", 0.125, 0.125, 0.1358], ["Sb", 0.375, 0.375, 0.1358], ["Sb", 0.125, 0.625, 0.1358], ["Sb", 0.375, 0.875, 0.1358], ["Sb", 0.625, 0.125, 0.1358], ["Sb", 0.875, 0.375, 0.1358], ["Sb", 0.625, 0.625, 0.1358], ["Sb", 0.875, 0.875, 0.1358], ["Ga", 0.9935, 0.0082, 0.0907], ["Ga", 0.2509, 0.2514, 0.0894], ["Ga", 0.003, 0.5018, 0.0916], ["Ga", 0.2423, 0.7552, 0.0896], ["Ga", 0.4902, 0.0105, 0.0892], ["Ga", 0.7478, 0.2556, 0.0901], ["Ga", 0.5, 0.5026, 0.0894], ["Ga", 0.7534, 0.748, 0.0905], ["Sb", 0.1233, 0.379, 0.0433], ["Sb", 0.3755, 0.143, 0.0403], ["Sb", 0.1099, 0.8827, 0.0456], ["Sb", 0.3771, 0.637, 0.0427], ["Sb", 0.6338, 0.3876, 0.0441], ["Sb", 0.8821, 0.1437, 0.0421], ["Sb", 0.6227, 0.8784, 0.0479], ["Sb", 0.8998, 0.6432, 0.0475], ["Ga", 0.9746, 0.2958, 0.9922], ["Ga", 0.2412, 0.0002, 0.0034], ["Ga", 0.9859, 0.7821, 0.9906], ["Ga", 0.2577, 0.5009, 0.0009], ["Ga", 0.5426, 0.2418, 0.9963], ["Ga", 0.7129, 0.0436, 0.013], ["Ga", 0.4613, 0.8098, 0.003], ["Ga", 0.7864, 0.5097, 0.0074], ["Sc", 0.6546, 0.4742, 0.7699], ["O", 0.1727, 0.9642, 0.5684], ["O", 0.3629, 0.2949, 0.6496], ["Sc", 0.9599, 0.6851, 0.6831], ["O", 0.883, 0.3865, 0.8852], ["O", 0.8502, 0.7267, 0.7289], ["O", 0.286, 0.0711, 0.7112], ["O", 0.6847, 0.5516, 0.7173], ["O", 0.636, 0.4314, 0.9166], ["O", 0.7703, 0.9265, 0.7002], ["O", 0.2777, 0.5821, 0.6224], ["O", 0.5542, 0.9963, 0.5077], ["Sc", 0.1654, 0.5279, 0.728], ["O", 0.4905, 0.5236, 0.5729], ["O", 0.4099, 0.1138, 0.8002], ["O", 0.0397, 0.3996, 0.6044], ["O", 0.5485, 0.499, 0.5007], ["O", 0.1978, 0.0042, 0.9506], ["Sc", 0.3223, 0.7825, 0.7567], ["O", 0.1365, 0.455, 0.7866], ["Sc", 0.6474, 0.551, 0.6607], ["Sc", 0.6839, 0.7127, 0.7335], ["O", 0.5533, 0.3466, 0.7608], ["O", 0.8838, 0.336, 0.4724], ["O", 0.8323, 0.0613, 0.7679], ["O", 0.823, 0.5959, 0.8868], ["B", 0.5354, 0.3855, 0.9239], ["O", 0.2021, 0.8908, 0.7629], ["O", 0.8584, 0.4182, 0.5462], ["Sc", 0.5411, 0.8968, 0.5637], ["Sc", 0.9145, 0.9003, 0.7315], ["Sc", 0.3418, 0.0415, 0.8477], ["O", 0.2001, 0.7815, 0.5065], ["O", 0.7313, 0.4181, 0.6425], ["B", 0.5568, 0.2699, 0.7306], ["Sc", 0.0328, 0.3925, 0.9086], ["O", 0.7347, 0.6704, 0.4986], ["O", 0.8736, 0.8627, 0.4769], ["Sc", 0.3516, 0.4577, 0.6532], ["Sc", 0.003, 0.6368, 0.8634], ["O", 0.9252, 0.6984, 0.5469], ["Sc", 0.9524, 0.6691, 0.7738], ["Sc", 0.8026, 0.0881, 0.5977], ["O", 0.1686, 0.3336, 0.8831], ["Sc", 0.666, 0.8495, 0.8502], ["Sc", 0.8395, 0.8899, 0.5365], ["Sc", 0.344, 0.23, 0.5972], ["O", 0.4844, 0.56, 0.6529], ["O", 0.0667, 0.048, 0.8898], ["O", 0.4936, 0.8257, 0.9498], ["O", 0.4546, 0.4232, 0.8986], ["O", 0.2551, 0.2613, 0.7624], ["O", 0.6799, 0.7783, 0.7937], ["Sc", 0.3609, 0.936, 0.9285], ["Sc", 0.2516, 0.9368, 0.5165], ["O", 0.2702, 0.6215, 0.7546], ["O", 0.0546, 0.2673, 0.9476], ["B", 0.5433, 0.7569, 0.9233], ["O", 0.6492, 0.2443, 0.7093], ["O", 0.6462, 0.4978, 0.8304], ["Sc", 0.9704, 0.4078, 0.7733], ["O", 0.1082, 0.238, 0.6769], ["O", 0.268, 0.7966, 0.9093], ["O", 0.9029, 0.8079, 0.6423], ["O", 0.0306, 0.8083, 0.8684], ["O", 0.3296, 0.357, 0.8297], ["O", 0.7155, 0.1097, 0.6517], ["O", 0.2182, 0.2243, 0.5049], ["O", 0.2552, 0.5165, 0.9485], ["O", 0.5607, 0.9075, 0.6273], ["O", 0.0268, 0.0291, 0.7295], ["Sc", 0.5314, 0.5494, 0.8684], ["Sc", 0.8593, 0.4417, 0.603], ["O", 0.633, 0.0706, 0.5793], ["O", 0.1969, 0.9506, 0.8523], ["O", 0.9824, 0.8904, 0.5637], ["Sc", 0.8604, 0.268, 0.5305], ["O", 0.5049, 0.3145, 0.9523], ["O", 0.7498, 0.8553, 0.5841], ["O", 0.3948, 0.0795, 0.6179], ["Sc", 0.1725, 0.3031, 0.8145], ["O", 0.1806, 0.2016, 0.5931], ["O", 0.1728, 0.5774, 0.8698], ["O", 0.7115, 0.2227, 0.5029], ["B", 0.0097, 0.2601, 0.6943], ["O", 0.0257, 0.5565, 0.9193], ["O", 0.5333, 0.7358, 0.5626], ["Sc", 0.0746, 0.7619, 0.5464], ["O", 0.995, 0.5516, 0.7352], ["Sc", 0.9077, 0.9147, 0.8385], ["O", 0.8562, 0.0538, 0.5418], ["O", 0.9322, 0.5817, 0.6287], ["Sc", 0.0247, 0.9038, 0.6224], ["Sc", 0.6117, 0.6055, 0.5398], ["O", 0.0799, 0.995, 0.4965], ["O", 0.7498, 0.9856, 0.8259], ["O", 0.3816, 0.928, 0.5543], ["O", 0.9263, 0.5609, 0.8177], ["O", 0.7521, 0.5758, 0.5726], ["O", 0.5454, 0.7207, 0.8376], ["Sc", 0.4603, 0.8591, 0.6831], ["O", 0.6238, 0.1225, 0.9839], ["Sc", 0.3807, 0.7516, 0.8645], ["O", 0.0085, 0.2212, 0.5493], ["O", 0.5937, 0.7784, 0.6921], ["O", 0.3603, 0.9145, 0.9912], ["Sc", 0.3003, 0.9501, 0.6056], ["Sc", 0.1764, 0.1606, 0.9088], ["O", 0.3055, 0.7945, 0.6981], ["O", 0.9714, 0.0632, 0.6137], ["Sc", 0.9841, 0.1347, 0.7729], ["B", 0.594, 0.7075, 0.8012], ["Sc", 0.1288, 0.8433, 0.8118], ["Sc", 0.1227, 0.89, 0.9101], ["Sc", 0.4261, 0.0487, 0.7427], ["Sc", 0.7083, 0.8434, 0.6507], ["O", 0.2977, 0.3755, 0.5672], ["O", 0.9928, 0.2758, 0.7335], ["O", 0.725, 0.6838, 0.6443], ["Sc", 0.4017, 0.2726, 0.7862], ["O", 0.0932, 0.7652, 0.9531], ["Sc", 0.7596, 0.2695, 0.6607], ["Sc", 0.5881, 0.1462, 0.5308], ["Sc", 0.6849, 0.0592, 0.7131], ["O", 0.6426, 0.788, 0.9092], ["O", 0.489, 0.6689, 0.9095], ["O", 0.922, 0.2662, 0.6686], ["O", 0.4425, 0.8873, 0.745], ["O", 0.3758, 0.5742, 0.8499], ["B", 0.7369, 0.0337, 0.7891], ["O", 0.8046, 0.4164, 0.7834], ["O", 0.3319, 0.093, 0.9031], ["Sc", 0.0971, 0.5532, 0.6197], ["Sc", 0.1709, 0.6402, 0.9258], ["O", 0.0357, 0.024, 0.8194], ["Sc", 0.2254, 0.7415, 0.6514], ["O", 0.8107, 0.8185, 0.8694], ["O", 0.2583, 0.4229, 0.6987], ["O", 0.7552, 0.5958, 0.9634], ["O", 0.5703, 0.6337, 0.7728], ["O", 0.8701, 0.4022, 0.9776], ["O", 0.8687, 0.8193, 0.9622], ["Sc", 0.5516, 0.0673, 0.634], ["Sc", 0.4379, 0.4018, 0.5372], ["O", 0.4797, 0.2493, 0.5551], ["Sc", 0.7923, 0.4717, 0.9266], ["O", 0.1731, 0.9105, 0.6483], ["Sc", 0.0287, 0.2313, 0.6177], ["Sc", 0.1641, 0.9516, 0.7103], ["Sc", 0.8615, 0.5693, 0.5202], ["O", 0.1865, 0.1419, 0.8451], ["Sc", 0.431, 0.6483, 0.6041], ["Sc", 0.2312, 0.5951, 0.8118], ["O", 0.0117, 0.2727, 0.8066], ["Sc", 0.8365, 0.7004, 0.5996], ["O", 0.4571, 0.2175, 0.7269], ["O", 0.1106, 0.7234, 0.6011], ["O", 0.3654, 0.7995, 0.6251], ["O", 0.3548, 0.8952, 0.4696], ["Sc", 0.2708, 0.2429, 0.7021], ["Sc", 0.0339, 0.0546, 0.5495], ["B", 0.1164, 0.0461, 0.8497], ["O", 0.0058, 0.5295, 0.4973], ["O", 0.1176, 0.616, 0.6743], ["O", 0.8272, 0.249, 0.5986], ["O", 0.4305, 0.9111, 0.8722], ["O", 0.6401, 0.0478, 0.7704], ["Sc", 0.7921, 0.7282, 0.9235], ["O", 0.9472, 0.8401, 0.7889], ["O", 0.2864, 0.7599, 0.8176], ["Sc", 0.806, 0.4721, 0.841], ["O", 0.385, 0.3732, 0.4776], ["Sc", 0.1561, 0.3072, 0.5479], ["Sc", 0.3014, 0.4426, 0.8795], ["O", 0.0378, 0.8179, 0.7052], ["O", 0.0889, 0.6831, 0.8069], ["O", 0.5338, 0.0217, 0.693]]}, "structure_after_r2scan": {"lattice_angstrom": [[12.272, 0.0, 0.0], [0.0, 12.272, 0.0], [0.0, 0.0, 33.879]], "sites_fractional": [["Ga", 0.9842, 0.9544, 0.4518], ["Ga", 0.2762, 0.2849, 0.4594], ["Ga", 0.9818, 0.4773, 0.4553], ["Ga", 0.2617, 0.7694, 0.4491], ["Ga", 0.4722, 0.969, 0.4583], ["Ga", 0.7714, 0.2847, 0.4559], ["Ga", 0.4953, 0.4686, 0.4516], ["Ga", 0.7726, 0.751, 0.4508], ["Sb", 0.1276, 0.3734, 0.4113], ["Sb", 0.3752, 0.1278, 0.4142], ["Sb", 0.1216, 0.8665, 0.4015], ["Sb", 0.3813, 0.6217, 0.4117], ["Sb", 0.6293, 0.3675, 0.4049], ["Sb", 0.8778, 0.1232, 0.4148], ["Sb", 0.6229, 0.8706, 0.412], ["Sb", 0.8798, 0.6165, 0.4054], ["Ga", 0.9999, 0.2456, 0.3652], ["Ga", 0.252, 0.0056, 0.3639], ["Ga", 0.9961, 0.7432, 0.3594], ["Ga", 0.2489, 0.5022, 0.3646], ["Ga", 0.4961, 0.2422, 0.363], ["Ga", 0.7487, 0.0029, 0.3661], ["Ga", 0.5013, 0.7493, 0.3638], ["Ga", 0.7488, 0.4999, 0.3611], ["Sb", 0.125, 0.125, 0.317], ["Sb", 0.375, 0.375, 0.317], ["Sb", 0.125, 0.625, 0.317], ["Sb", 0.375, 0.875, 0.317], ["Sb", 0.625, 0.125, 0.317], ["Sb", 0.875, 0.375, 0.317], ["Sb", 0.625, 0.625, 0.317], ["Sb", 0.875, 0.875, 0.317], ["Ga", 0.0, 0.0, 0.2717], ["Ga", 0.25, 0.25, 0.2717], ["Ga", 0.0, 0.5, 0.2717], ["Ga", 0.25, 0.75, 0.2717], ["Ga", 0.5, 0.0, 0.2717], ["Ga", 0.75, 0.25, 0.2717], ["Ga", 0.5, 0.5, 0.2717], ["Ga", 0.75, 0.75, 0.2717], ["Sb", 0.125, 0.375, 0.2264], ["Sb", 0.375, 0.125, 0.2264], ["Sb", 0.125, 0.875, 0.2264], ["Sb", 0.375, 0.625, 0.2264], ["Sb", 0.625, 0.375, 0.2264], ["Sb", 0.875, 0.125, 0.2264], ["Sb", 0.625, 0.875, 0.2264], ["Sb", 0.875, 0.625, 0.2264], ["Ga", 0.0, 0.25, 0.1811], ["Ga", 0.25, 0.0, 0.1811], ["Ga", 0.0, 0.75, 0.1811], ["Ga", 0.25, 0.5, 0.1811], ["Ga", 0.5, 0.25, 0.1811], ["Ga", 0.75, 0.0, 0.1811], ["Ga", 0.5, 0.75, 0.1811], ["Ga", 0.75, 0.5, 0.1811], ["Sb", 0.125, 0.125, 0.1358], ["Sb", 0.375, 0.375, 0.1358], ["Sb", 0.125, 0.625, 0.1358], ["Sb", 0.375, 0.875, 0.1358], ["Sb", 0.625, 0.125, 0.1358], ["Sb", 0.875, 0.375, 0.1358], ["Sb", 0.625, 0.625, 0.1358], ["Sb", 0.875, 0.875, 0.1358], ["Ga", 0.9947, 0.0061, 0.0898], ["Ga", 0.2513, 0.2492, 0.0895], ["Ga", 0.006, 0.4991, 0.091], ["Ga", 0.2426, 0.7525, 0.0886], ["Ga", 0.4919, 0.0071, 0.0892], ["Ga", 0.7491, 0.255, 0.0892], ["Ga", 0.504, 0.5004, 0.0885], ["Ga", 0.7532, 0.7473, 0.0898], ["Sb", 0.1232, 0.3712, 0.042], ["Sb", 0.3719, 0.1352, 0.0404], ["Sb", 0.1045, 0.8746, 0.044], ["Sb", 0.3787, 0.6332, 0.0413], ["Sb", 0.6359, 0.3836, 0.0416], ["Sb", 0.8816, 0.14, 0.0397], ["Sb", 0.6225, 0.8777, 0.0453], ["Sb", 0.8975, 0.6361, 0.0461], ["Ga", 0.9832, 0.2837, 0.9882], ["Ga", 0.2395, 0.9908, 0.0028], ["Ga", 0.9782, 0.77, 0.9883], ["Ga", 0.2619, 0.4905, 0.0009], ["Ga", 0.5267, 0.2416, 0.9965], ["Ga", 0.7042, 0.0504, 0.0114], ["Ga", 0.4611, 0.8046, 0.001], ["Ga", 0.7994, 0.494, 0.0039], ["Sc", 0.6572, 0.4561, 0.764], ["O", 0.1619, 0.966, 0.5663], ["O", 0.3884, 0.2697, 0.6478], ["Sc", 0.9708, 0.6669, 0.6822], ["O", 0.8768, 0.3845, 0.8812], ["O", 0.8543, 0.7071, 0.7262], ["O", 0.2867, 0.0549, 0.7044], ["O", 0.684, 0.5326, 0.7107], ["O", 0.6231, 0.3867, 0.9231], ["O", 0.7667, 0.8992, 0.6991], ["O", 0.2872, 0.5822, 0.6207], ["O", 0.5341, 0.0036, 0.5069], ["Sc", 0.1761, 0.5111, 0.7218], ["O", 0.4594, 0.5462, 0.5585], ["O", 0.4026, 0.0999, 0.7974], ["O", 0.0733, 0.392, 0.6018], ["O", 0.5658, 0.4806, 0.4989], ["O", 0.1868, 0.9964, 0.9501], ["Sc", 0.3288, 0.7718, 0.7537], ["O", 0.1431, 0.4453, 0.7823], ["Sc", 0.657, 0.5256, 0.6538], ["Sc", 0.6869, 0.6942, 0.7265], ["O", 0.558, 0.3271, 0.7545], ["O", 0.8638, 0.3938, 0.4769], ["O", 0.8335, 0.0408, 0.7639], ["O", 0.7454, 0.5665, 0.8831], ["B", 0.5136, 0.3721, 0.927], ["O", 0.2146, 0.8895, 0.7606], ["O", 0.8734, 0.4099, 0.5572], ["Sc", 0.5177, 0.9056, 0.5627], ["Sc", 0.9159, 0.8809, 0.73], ["Sc", 0.3394, 0.031, 0.8469], ["O", 0.1844, 0.7624, 0.4976], ["O", 0.7503, 0.3946, 0.6409], ["B", 0.5568, 0.2483, 0.7253], ["Sc", 0.0248, 0.3902, 0.9056], ["O", 0.7269, 0.6724, 0.4946], ["O", 0.8753, 0.8552, 0.4722], ["Sc", 0.3568, 0.4336, 0.6396], ["Sc", 0.0323, 0.6345, 0.8556], ["O", 0.8959, 0.6866, 0.5455], ["Sc", 0.9585, 0.6567, 0.7705], ["Sc", 0.7967, 0.0368, 0.5936], ["O", 0.1517, 0.3626, 0.8714], ["Sc", 0.6745, 0.8265, 0.8455], ["Sc", 0.8423, 0.851, 0.533], ["Sc", 0.364, 0.2138, 0.5945], ["O", 0.4966, 0.5291, 0.6402], ["O", 0.0589, 0.0274, 0.8872], ["O", 0.4937, 0.8156, 0.9474], ["O", 0.4519, 0.4241, 0.8984], ["O", 0.2602, 0.2544, 0.7572], ["O", 0.6845, 0.7642, 0.7871], ["Sc", 0.3617, 0.9236, 0.9264], ["Sc", 0.2307, 0.9145, 0.5137], ["O", 0.2816, 0.6071, 0.7485], ["O", 0.0627, 0.2533, 0.9424], ["B", 0.5418, 0.7511, 0.919], ["O", 0.6458, 0.2184, 0.7027], ["O", 0.639, 0.4656, 0.8237], ["Sc", 0.9725, 0.3906, 0.7652], ["O", 0.1097, 0.2116, 0.6752], ["O", 0.2649, 0.7885, 0.9088], ["O", 0.9336, 0.7752, 0.6379], ["O", 0.04, 0.7992, 0.8638], ["O", 0.3329, 0.3388, 0.8277], ["O", 0.7228, 0.0757, 0.6504], ["O", 0.2187, 0.263, 0.5076], ["O", 0.2439, 0.5073, 0.9489], ["O", 0.5632, 0.8985, 0.6263], ["O", 0.0269, 0.0112, 0.7255], ["Sc", 0.5447, 0.5403, 0.8638], ["Sc", 0.9044, 0.4074, 0.6136], ["O", 0.6284, 0.0545, 0.5768], ["O", 0.1976, 0.9428, 0.8493], ["O", 0.9964, 0.86, 0.5471], ["Sc", 0.8572, 0.2576, 0.5412], ["O", 0.4615, 0.3152, 0.956], ["O", 0.7765, 0.8597, 0.5905], ["O", 0.4088, 0.0563, 0.6083], ["Sc", 0.1721, 0.2963, 0.8132], ["O", 0.2007, 0.1826, 0.5956], ["O", 0.2001, 0.5952, 0.8677], ["O", 0.7249, 0.2252, 0.5044], ["B", 0.0092, 0.2458, 0.6872], ["O", 0.0249, 0.5575, 0.9093], ["O", 0.5409, 0.7474, 0.5618], ["Sc", 0.0569, 0.7008, 0.5308], ["O", 0.0041, 0.5352, 0.7308], ["Sc", 0.9144, 0.8971, 0.8378], ["O", 0.8528, 0.0238, 0.5377], ["O", 0.9422, 0.5585, 0.6286], ["Sc", 0.0362, 0.8672, 0.6069], ["Sc", 0.6017, 0.6151, 0.5335], ["O", 0.0864, 0.9972, 0.4898], ["O", 0.7578, 0.9658, 0.8238], ["O", 0.3593, 0.9035, 0.5509], ["O", 0.9197, 0.5726, 0.8191], ["O", 0.7265, 0.5737, 0.5679], ["O", 0.5561, 0.7015, 0.8325], ["Sc", 0.4608, 0.8517, 0.6798], ["O", 0.6162, 0.1295, 0.9818], ["Sc", 0.3701, 0.734, 0.8635], ["O", 0.013, 0.2042, 0.5551], ["O", 0.5855, 0.7589, 0.6872], ["O", 0.3578, 0.907, 0.9883], ["Sc", 0.2898, 0.9442, 0.6021], ["Sc", 0.1678, 0.1329, 0.9122], ["O", 0.3012, 0.7949, 0.6959], ["O", 0.9732, 0.0289, 0.6077], ["Sc", 0.9848, 0.1165, 0.7682], ["B", 0.6017, 0.691, 0.7956], ["Sc", 0.1355, 0.8369, 0.8073], ["Sc", 0.1199, 0.8773, 0.9095], ["Sc", 0.4178, 0.0324, 0.7408], ["Sc", 0.7032, 0.8306, 0.6483], ["O", 0.3135, 0.3716, 0.5783], ["O", 0.974, 0.2593, 0.7247], ["O", 0.7314, 0.6693, 0.6451], ["Sc", 0.4042, 0.2592, 0.783], ["O", 0.0899, 0.7577, 0.952], ["Sc", 0.7628, 0.2397, 0.6535], ["Sc", 0.5961, 0.1437, 0.5297], ["Sc", 0.6861, 0.0373, 0.7126], ["O", 0.6415, 0.7835, 0.9052], ["O", 0.4878, 0.6637, 0.9043], ["O", 0.9343, 0.2617, 0.6557], ["O", 0.4484, 0.8732, 0.7426], ["O", 0.3879, 0.5578, 0.8415], ["B", 0.7409, 0.015, 0.7874], ["O", 0.8142, 0.416, 0.7782], ["O", 0.3285, 0.0771, 0.903], ["Sc", 0.1165, 0.5481, 0.6157], ["Sc", 0.1705, 0.6337, 0.9255], ["O", 0.0381, 0.0135, 0.816], ["Sc", 0.2343, 0.7318, 0.6496], ["O", 0.8179, 0.7882, 0.865], ["O", 0.2576, 0.4063, 0.6869], ["O", 0.761, 0.5746, 0.9599], ["O", 0.5792, 0.6157, 0.7676], ["O", 0.8827, 0.3902, 0.9714], ["O", 0.8652, 0.7966, 0.9566], ["Sc", 0.556, 0.0559, 0.6342], ["Sc", 0.4354, 0.4016, 0.5335], ["O", 0.4866, 0.2486, 0.551], ["Sc", 0.7697, 0.4457, 0.9233], ["O", 0.1673, 0.8871, 0.6426], ["Sc", 0.0487, 0.1749, 0.6169], ["Sc", 0.1645, 0.9316, 0.7066], ["Sc", 0.8369, 0.544, 0.5218], ["O", 0.1796, 0.1353, 0.8473], ["Sc", 0.437, 0.6489, 0.6014], ["Sc", 0.2444, 0.5819, 0.8051], ["O", 0.0168, 0.2578, 0.7979], ["Sc", 0.8398, 0.674, 0.6013], ["O", 0.4559, 0.1968, 0.7241], ["O", 0.1105, 0.6943, 0.587], ["O", 0.3698, 0.797, 0.6237], ["O", 0.3423, 0.8926, 0.4669], ["Sc", 0.2802, 0.2296, 0.698], ["Sc", 0.021, 0.0346, 0.5421], ["B", 0.1144, 0.0356, 0.8479], ["O", 0.0051, 0.5589, 0.5007], ["O", 0.1281, 0.6097, 0.671], ["O", 0.8066, 0.2106, 0.5946], ["O", 0.4225, 0.8954, 0.8698], ["O", 0.643, 0.0333, 0.7703], ["Sc", 0.7835, 0.7044, 0.9194], ["O", 0.9525, 0.8264, 0.7872], ["O", 0.2927, 0.7492, 0.8127], ["Sc", 0.802, 0.4698, 0.8374], ["O", 0.3842, 0.3843, 0.4748], ["Sc", 0.1614, 0.3055, 0.5579], ["Sc", 0.305, 0.4399, 0.8741], ["O", 0.0445, 0.7956, 0.7097], ["O", 0.1011, 0.6719, 0.8004], ["O", 0.5333, 0.0076, 0.692]]}, "definitions": "The barrier for holes is the channel's valence edge less the insulator's, and that for electrons is the insulator's conduction edge less the channel's. By our own rule, the glass's valence edge passes over one filled level for every 20 anions, which in oxides usually puts it 0.2 to 0.7 eV under the highest, and with nitrogen can put it further. Its conduction edge passes over up to as many empty levels that are spread over fewer than ten atoms.", "run_times": ["r²SCAN and HSE06 on the channel's crystal in our DFT code (8 atoms): 64 s on 16 vCPUs (AMD EPYC).", "melt, quench and vibrations of the glass with PET-MAD, 6 runs (105 atoms): 1,580 to 1,895 s each on 4 vCPUs (AMD EPYC).", "r²SCAN relaxation of the glass in our DFT code, 6 runs (105 atoms): 182 to 604 s each on 16 vCPUs (AMD EPYC, Intel Xeon).", "levels of the glass in our DFT code, once with HSE06 and twice with dielectric-dependent PBE0, 6 runs (105 atoms): 257 to 541 s each on 16 vCPUs (AMD EPYC, Intel Xeon).", "melt and quench of the insulator on the channel with PET-MAD, 10 runs (265 atoms): 1,085 to 3,326 s each on 16 vCPUs (AMD EPYC, Intel Xeon).", "r²SCAN relaxation of the stack in our DFT code, 10 runs (265 atoms): 311 to 919 s each on 16 vCPUs (AMD EPYC, Intel Xeon)."]}